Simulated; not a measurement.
{"formula": "CaCrAs2O7", "space_group": "P2_1/c", "property": "refractive index and optical absorption", "method": {"name": "r²SCAN+U by independent particles, moved to HSE06's gap, without excitons, local fields, phonons or spin–orbit coupling", "program": "dft", "known_error": "We have no test on magnets, and in our tests on 54 other crystals with direct gaps over 1.2 eV, it missed the refractive index measured below the gap by 3% on average."}, "notes": ["In a magnet one shift for all transitions is crude, and those within an ion's own shell, which colour many such crystals, are missing.", "The onsets share the error of HSE06's gap. In our tests on 44 magnetic insulators of 3d metals, HSE06 missed the measured gap, mostly an edge of absorption, by 0.7 eV on average, and was usually too wide.", "The remaining notes are on the crystal's structure and ground state.", "In our tests on oxides, the gap in r²SCAN with a U missed measured ones by 0.5 eV on average, and was about as often too wide as too narrow.", "r²SCAN+U can choose the wrong magnetic order, or give one to a crystal that really has none."], "values": {"refractive_index_at_long_wavelengths": 1.78, "electronic_permittivity": 3.15, "refractive_index_at_589_nm": 1.81, "refractive_index_at_589_nm_by_polarisation": {"at 34° from c": 1.8, "at 55° from a": 1.8, "along b": 1.82}, "birefringence_at_long_wavelengths": 0.029, "birefringence_at_589_nm": 0.027, "abbe_number": null, "onset_of_direct_absorption_at_1_per_μm_eV": 3.35, "onset_above_band_gap_eV": 0.63, "onset_of_direct_absorption_at_10_per_μm_eV": 6.35, "direct_absorption_at_589_nm_per_μm": 0, "efficiency_of_an_ideal_solar_cell_0.5_μm_thick_by_direct_absorption_percent": 2.4}, "structure": {"cell": {"a": 7.405, "b": 9.036, "c": 9.456, "beta": 110.8}, "sites": [["Ca", "4e", 0.2453, 0.0647, 0.0809], ["Cr", "4e", 0.2863, 0.0552, 0.6743], ["As", "4e", 0.0731, 0.7379, 0.7592], ["As", "4e", 0.4686, 0.7078, 0.0377], ["O", "4e", 0.0559, 0.6361, 0.6079], ["O", "4e", 0.1321, 0.2336, 0.7031], ["O", "4e", 0.1512, 0.588, 0.269], ["O", "4e", 0.2435, 0.6443, 0.9135], ["O", "4e", 0.3693, 0.2028, 0.5487], ["O", "4e", 0.4681, 0.6193, 0.5961], ["O", "4e", 0.4968, 0.0824, 0.3246]], "relaxed_in": "r²SCAN+U (U = 1 eV on Cr)", "starting_structure": "a calculated one from the Materials Project"}, "ground_state": {"method": "r²SCAN+U", "program": "dft", "energy_above_hull_meV_per_atom": 113, "magnetic_order": "antiferromagnetic"}, "notes_on_the_results": {"notes": ["Every transition is moved up by 1.16 eV, which makes the least direct gap 2.73 eV, as in HSE06. That is also its band gap, to within 0.02 eV.", "The transition across r²SCAN+U's least direct gap, at Γ, is forbidden or nearly so: its Kane energy 2|p|²/m is under 0.01 eV. No transition at that point up to 3.0 eV higher has a mean Kane energy of 1 eV.", "Direct absorption that is under 1 per μm, but can still matter in a thick piece, begins at the least direct gap of 2.73 eV.", "Some polarisation reaches 1 per μm at 3.14 eV, and at 3.54 eV all of them do, a spread of 0.40 eV. The first polarisation lies at 45° from c and the last at 25° from a, 90° apart.", "Up to 10 eV, the mean ε₂, smoothed by 0.1 eV, has peaks of 0.61 at 4.0 eV and 2.6 at 8.2 eV.", "The mean index rises by 0.0272 from 656 to 486 nm, for an Abbe number of 29.8, which doesn't count, since the crystal absorbs at or near those wavelengths.", "Sunlight (AM1.5G) offers 3.8 mA/cm² above the band gap of 2.72 eV, of which a film 500 nm thick on a mirror, with no reflection at its front, absorbs 1.1. With only the radiative loss of a perfect absorber with that gap, a film's efficiency would be 2.4%."]}, "run_times": {"this_property": ["HSE06 single point with band energies (44 atoms, 20 k-points, bands at 6 k-points, spin-polarised): 2.1 min on 32 vCPUs (Intel Xeon).", "r²SCAN+U single point with independent-particle optics (44 atoms, 72 k-points, 36-point k-mesh for the optics, 360 bands, k·p interpolation between the k-points, spin-polarised): 5.7 min on 16 vCPUs (Intel Xeon).", "r²SCAN+U single point with independent-particle optics (44 atoms, 72 k-points, 1 k-point for the optics, 102 empty bands, spin-polarised): 5.3 min on 16 vCPUs (Intel Xeon).", "Together these used 4.1 vCPU-hours."]}}